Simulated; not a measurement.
{"title": "The residual resistivity of Ta2N (anti-CdI2 type) with C on sites of N, 6.1 for each 100 of all its sites, which is 18% of its N sites", "composition, at.%": {"Ta": 66.7, "N": 27.3, "C": 6.1}, "the perfect crystal": "Ta2N (anti-CdI2 type), P-3m1 (164)", "series": ["The residual resistivity of Ta2N (anti-CdI2 type) with C on sites of N", "The residual resistivity of Ta2N (anti-CdI2 type) with defects, about 6 for each 100 of all the crystal's sites", "The residual resistivity of nitrides with C on sites of N, about 6 for each 100 of all the crystal's sites"], "method": "The Kubo–Greenwood formula, summed by our own script on the levels and velocities of plane-wave PAW DFT in VASP 6.6.1, in r²SCAN, PBEsol and LDA, all on structures that PBEsol relaxed at 520 eV on 2×2×2 k-points. Each method has one self-consistent run on each cell, on 8 other inequivalent k-points, at 400 eV, with a Gaussian smearing of 0.1 eV and the PBE PAW datasets C, N and Ta. The runs have no spin, and no moments were tried. A periodic cell conducts perfectly by itself, so each one's conductivity, as a mean over directions, was summed with an added scattering rate η of 0.1 to 0.5 eV (a Lorentzian's half width), and fitted to 1/(ρ + aη) + cη. The result is the cells' mean ρ, and the extrapolation is our own. The atoms are at rest, so it leaves out phonons, as well as grain boundaries, surfaces, spin–orbit coupling and localisation beyond the cell.", "structures found by": "Three supercells of different shapes each had 132 Ta and 66 N sites. In each, 12 random N atoms were replaced by C. Each cell was shaken and relaxed on the learned potential PET-MAD, and PBEsol then relaxed its atoms and its cell. The disorder is frozen in, and wasn't annealed. We didn't calculate whether the crystal would hold so much, or would hold it in this form, so a real film may instead have other defects, clusters or a second phase.", "our tests": "We compared about 680 of our results with about 3 defects for each 100 sites, in PBEsol, with the dilute limit by another method and program, which they needn't match exactly. In hosts with ample carriers, about 530 defects with no spin gave a median of 0.99 times that limit, with four fifths between 0.78 and 1.22 times, and all between 0.3 and 2.5. Another 70 weak scatterers, whose limit is under 5 µΩ·cm, gave 0.8 to 2.3 times, and 34 that were run with spin 0.2 to 1.9. In semimetals and other hosts with few carriers, 46 gave 0.1 to 3.3 times. That leaves out the cases that we call unresolved and ten whose guests lay in another place, and no larger amount was compared. The functionals share these errors, so their spread is no bound on them.", "lab check": "This method narrowly passed its lab check on crystals. r²SCAN (or PBEsol, for three with moments) was off by a factor of 1.32 on average, where our limit for passing is 1.35, against the measured residual resistivities of 21 crystals with 2 to 26% of vacancies or solutes. It gave 0.6 to 1.3 times the measured value, but 3.5 times for one nitride whose perfect crystal is unstable. It put in the right order all ten pairs that differ only in amount, and whose measured values differ by over 20%. None had interstitials or exchanged atoms, and none was of NiAl, TiN, Ru, Mo, Rh or Ir.", "doubts": ["The perfect crystal should give zero, but gives 1.1 µΩ·cm in r²SCAN, 1.0 µΩ·cm in PBEsol and 1.0 µΩ·cm in LDA, as the fit can take low transitions between a crystal's own bands for scattering. This value may be too high by about as much.", "Some of these results are doubtful; see the notes after them."], "the methods' range, as % of their mean": 5, "each element's rough share of the states at the Fermi level within the atoms' spheres, in r²SCAN, %": {"Ta": 95, "N": 4, "C": 1}, "the first cell": {"vectors, Å": [[6.177, -5.333, 9.642], [9.255, 10.688, 0.018], [-7.711, 8.032, 9.654]], "atoms, Å": [["C", -1.54, 2.69, 9.65], ["C", -3.08, 5.36, 9.65], ["C", 3.09, 0.01, 9.65], ["C", 1.55, 2.68, 4.83], ["C", 0.0, 5.36, 14.48], ["C", -3.09, 10.71, 9.66], ["C", 3.09, 5.36, 14.48], ["C", 1.55, 8.03, 9.66], ["C", 0.0, 10.7, 9.66], ["C", 6.17, 10.7, 9.66], ["C", 6.17, 10.71, 14.49], ["C", 9.26, 10.71, 14.49], ["N", 15.42, 5.36, 9.66], ["N", -1.53, 2.68, 4.82], ["N", -1.54, 2.69, 14.47], ["N", -3.08, 5.37, 14.48], ["N", -4.63, 8.03, 9.65], ["N", 4.63, -2.66, 9.65], ["N", 3.08, 0.01, 4.82], ["N", 3.09, 0.02, 14.47], ["N", 1.55, 2.68, 9.65], ["N", 1.55, 2.69, 14.47], ["N", 0.01, 5.35, 4.83], ["N", 0.0, 5.36, 9.65], ["N", -1.54, 8.04, 9.66], ["N", -1.54, 8.04, 14.48], ["N", 7.72, -2.66, 9.65], ["N", 6.17, 0.02, 9.65], ["N", 4.63, 2.68, 4.83], ["N", 4.64, 2.68, 9.65], ["N", 4.64, 2.69, 14.48], ["N", 3.09, 5.35, 4.83], ["N", 3.09, 5.36, 9.65], ["N", 1.55, 8.02, 4.83], ["N", 1.54, 8.03, 14.48], ["N", -1.55, 13.37, 9.66], ["N", 9.26, 0.01, 9.65], ["N", 7.71, 2.68, 4.83], ["N", 7.72, 2.68, 9.65], ["N", 6.17, 5.35, 4.83], ["N", 6.18, 5.35, 9.66], ["N", 6.18, 5.36, 14.48], ["N", 4.63, 8.02, 4.84], ["N", 4.64, 8.03, 9.66], ["N", 4.64, 8.04, 14.48], ["N", 3.09, 10.7, 4.84], ["N", 3.09, 10.7, 9.66], ["N", 3.09, 10.71, 14.49], ["N", 1.54, 13.37, 9.66], ["N", -0.01, 16.05, 9.67], ["N", 10.8, 2.69, 9.65], ["N", 9.25, 5.35, 4.83], ["N", 9.26, 5.36, 9.66], ["N", 7.71, 8.02, 4.84], ["N", 7.72, 8.03, 9.66], ["N", 7.72, 8.04, 14.49], ["N", 6.18, 10.69, 4.84], ["N", 4.63, 13.37, 4.84], ["N", 4.64, 13.37, 9.67], ["N", 4.63, 13.38, 14.49], ["N", 3.09, 16.05, 9.67], ["N", 12.34, 5.36, 9.66], ["N", 10.79, 8.02, 4.84], ["N", 10.81, 8.03, 9.66], ["N", 9.26, 10.7, 4.84], ["N", 9.26, 10.7, 9.66], ["Ta", -0.01, 1.78, 1.22], ["Ta", 1.54, 0.9, 3.6], ["Ta", -1.54, 4.46, 6.05], ["Ta", 0.01, 3.58, 8.43], ["Ta", -1.54, 4.47, 10.88], ["Ta", 0.01, 3.59, 13.25], ["Ta", -1.55, 4.48, 15.7], ["Ta", 0.0, 3.6, 18.08], ["Ta", -3.1, 7.14, 10.88], ["Ta", -1.55, 6.26, 13.26], ["Ta", 4.62, -0.89, 6.04], ["Ta", 6.17, -1.76, 8.42], ["Ta", -4.64, 9.82, 10.88], ["Ta", 4.63, 0.91, 3.61], ["Ta", 4.63, -0.88, 10.87], ["Ta", 0.01, 3.57, 3.6], ["Ta", 3.09, 1.78, 6.05], ["Ta", 4.64, 0.9, 8.43], ["Ta", 3.1, 1.79, 10.87], ["Ta", 4.65, 0.91, 13.25], ["Ta", 3.09, 1.79, 15.69], ["Ta", -1.53, 6.25, 8.43], ["Ta", 1.55, 4.46, 6.05], ["Ta", 3.1, 3.58, 8.43], ["Ta", 1.55, 4.47, 10.87], ["Ta", 3.1, 3.59, 13.25], ["Ta", 1.54, 4.47, 15.7], ["Ta", -3.08, 8.92, 8.44], ["Ta", 0.01, 7.13, 6.05], ["Ta", 1.56, 6.25, 8.43], ["Ta", 0.0, 7.14, 10.88], ["Ta", 1.55, 6.26, 13.25], ["Ta", 0.0, 7.15, 15.7], ["Ta", 1.54, 6.27, 18.08], ["Ta", -1.55, 9.81, 10.89], ["Ta", 0.0, 8.93, 13.27], ["Ta", 6.17, 1.79, 6.05], ["Ta", 7.72, 0.92, 8.43], ["Ta", 4.62, 4.45, 1.23], ["Ta", 6.18, 3.58, 3.61], ["Ta", 7.72, -0.88, 10.87], ["Ta", 3.09, 3.58, 3.6], ["Ta", 6.18, 1.79, 10.88], ["Ta", 1.55, 6.25, 3.61], ["Ta", 4.63, 4.46, 6.06], ["Ta", 6.18, 3.58, 8.43], ["Ta", 4.64, 4.46, 10.88], ["Ta", 6.19, 3.58, 13.26], ["Ta", 4.64, 4.47, 15.7], ["Ta", 0.01, 8.93, 8.43], ["Ta", 3.09, 7.13, 6.06], ["Ta", 4.64, 6.25, 8.43], ["Ta", 3.1, 7.13, 10.88], ["Ta", 4.65, 6.25, 13.26], ["Ta", 3.08, 7.14, 15.7], ["Ta", -1.55, 11.6, 8.43], ["Ta", 1.55, 9.8, 6.06], ["Ta", 3.1, 8.93, 8.44], ["Ta", 1.55, 9.81, 10.89], ["Ta", 3.09, 8.93, 13.27], ["Ta", 1.54, 9.82, 15.71], ["Ta", 3.09, 8.95, 18.09], ["Ta", -0.01, 12.49, 10.89], ["Ta", 1.54, 11.61, 13.27], ["Ta", 6.16, 7.13, 1.24], ["Ta", 7.71, 6.25, 3.61], ["Ta", 9.26, 1.79, 10.88], ["Ta", 4.64, 6.25, 3.61], ["Ta", 7.71, 4.46, 6.06], ["Ta", 9.27, 3.58, 8.43], ["Ta", 7.72, 4.46, 10.88], ["Ta", 3.09, 8.92, 3.61], ["Ta", 6.17, 7.12, 6.06], ["Ta", 7.73, 6.25, 8.43], ["Ta", 6.19, 7.13, 10.88], ["Ta", 7.73, 6.25, 13.26], ["Ta", 6.18, 7.14, 15.7], ["Ta", 1.55, 11.6, 8.44], ["Ta", 4.63, 9.8, 6.06], ["Ta", 6.18, 8.92, 8.44], ["Ta", 4.63, 9.8, 10.89], ["Ta", 6.18, 8.93, 13.26], ["Ta", 4.63, 9.81, 15.71], ["Ta", 0.0, 14.27, 8.45], ["Ta", 3.09, 12.47, 6.06], ["Ta", 4.64, 11.6, 8.44], ["Ta", 3.08, 12.48, 10.89], ["Ta", 4.62, 11.61, 13.27], ["Ta", 3.08, 12.49, 15.71], ["Ta", 12.34, 3.58, 8.43], ["Ta", 1.53, 15.16, 10.89], ["Ta", 3.08, 14.28, 13.27], ["Ta", 7.7, 9.79, 1.24], ["Ta", 9.26, 8.92, 3.61], ["Ta", 10.8, 4.46, 10.88], ["Ta", 6.18, 8.92, 3.61], ["Ta", 9.25, 7.13, 6.06], ["Ta", 10.8, 6.25, 8.43], ["Ta", 9.26, 7.12, 10.88], ["Ta", 4.64, 11.58, 3.62], ["Ta", 7.71, 9.79, 6.06], ["Ta", 9.27, 8.92, 8.44], ["Ta", 7.72, 9.8, 10.88], ["Ta", 9.27, 8.92, 13.27], ["Ta", 7.72, 9.81, 15.72], ["Ta", 3.09, 14.28, 8.45], ["Ta", 6.17, 12.47, 6.06], ["Ta", 7.72, 11.59, 8.44], ["Ta", 6.17, 12.48, 10.89], ["Ta", 7.72, 11.6, 13.26], ["Ta", 6.16, 12.48, 15.72], ["Ta", 7.71, 11.61, 18.09], ["Ta", 4.63, 15.15, 6.07], ["Ta", -3.08, 3.58, 8.42], ["Ta", 4.62, 15.16, 10.9], ["Ta", 6.17, 14.28, 13.28], ["Ta", 12.33, 7.13, 6.05], ["Ta", 13.88, 6.25, 8.44], ["Ta", -6.18, 7.13, 10.87], ["Ta", -4.63, 6.26, 13.25], ["Ta", 12.34, 7.13, 10.89], ["Ta", 7.72, 11.59, 3.61], ["Ta", 1.54, -0.89, 6.05], ["Ta", 3.09, -1.77, 8.42], ["Ta", 10.81, 9.8, 10.89], ["Ta", 3.1, -1.76, 13.25], ["Ta", 0.0, 1.79, 6.04], ["Ta", 1.56, 0.9, 8.42], ["Ta", 0.01, 1.79, 10.87], ["Ta", 1.56, 0.9, 13.25], ["Ta", 0.0, 1.8, 15.7], ["Ta", -4.63, 6.25, 8.43]]}, "notes_on_the_results": {"doubts": ["In r²SCAN, PBEsol and LDA a higher range of η moves the value by over 20%.", "Spin–orbit coupling, which these values lack, could matter for so weak a scatterer, as the cells have 5d atoms. We haven't sized it here, but in our other runs it raised some such defects' resistivities in other hosts by half or more."]}, "run_times": ["relaxations with the learned potential PET-MAD, and not DFT, 4 runs (198 atoms): 35 to 44 s each on 4 vCPUs (AMD EPYC, Intel Xeon).", "PBEsol relaxation, in VASP, 4 runs (198 atoms): 944 to 2,072 s each on 32 vCPUs (AMD EPYC).", "r²SCAN single point with optical matrix elements, in VASP, 6 runs (198 atoms): 1,182 to 2,343 s each on 32 vCPUs (AMD EPYC, Intel Xeon).", "PBEsol single point with optical matrix elements, in VASP, 6 runs (198 atoms): 949 to 1,324 s each on 32 vCPUs (AMD EPYC, Intel Xeon).", "LDA single point with optical matrix elements, in VASP, 6 runs (198 atoms): 1,019 to 1,683 s each on 32 vCPUs (AMD EPYC)."]}